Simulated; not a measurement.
{"formula": "Na2YInBr6", "space_group": "R3", "property": "refractive index and optical absorption", "method": {"name": "r²SCAN+rVV10 by independent particles, moved to HSE06's gap, without excitons, local fields, phonons or spin–orbit coupling", "program": "dft", "known_error": "In our tests on 54 crystals with direct gaps over 1.2 eV, it missed the refractive index measured below the gap by 3% on average, while Abbe numbers were about a quarter too high, and absorption near the edge was often only half the measured."}, "notes": ["The onsets rest on HSE06's gap, which is too narrow in such halides, and leave out excitons, which lower a real edge and so take back part of that error. In our tests on five, that gap lay from 1.5 eV under the measured edge of absorption to 0.3 above it.", "Coordinates of k are in the reciprocal axes of the conventional cell.", "The remaining notes are on the crystal's structure and ground state.", "The gap of a halide in r²SCAN+rVV10 is typically 25 to 35% too narrow, by our tests."], "caution": "Some of these results are doubtful; see the notes after them.", "values": {"refractive_index_at_long_wavelengths": 1.89, "electronic_permittivity": 3.56, "refractive_index_at_589_nm": 1.95, "refractive_index_at_589_nm_by_polarisation": {"across c": 1.96, "along c": 1.95}, "birefringence_at_long_wavelengths": 0.01, "birefringence_at_589_nm": 0.009, "abbe_number": 18, "onset_of_direct_absorption_at_1_per_μm_eV": 4.16, "onset_above_band_gap_eV": 0.09, "onset_of_direct_absorption_at_10_per_μm_eV": 4.17, "direct_absorption_at_589_nm_per_μm": 0, "efficiency_of_an_ideal_solar_cell_0.5_μm_thick_by_direct_absorption_percent": 0.0}, "structure": {"cell": {"a": 7.413, "c": 20.262}, "sites": [["Na", "3a", 0, 0, 0], ["Na", "3a", 0, 0, 0.4826], ["Y", "3a", 0, 0, 0.6745], ["In", "3a", 0, 0, 0.1949], ["Br", "9b", 0.006, 0.3237, 0.7468], ["Br", "9b", 0.0177, 0.6154, 0.2529]], "relaxed_in": "r²SCAN+rVV10", "starting_structure": "a calculated one from the Alexandria database"}, "ground_state": {"method": "r²SCAN+rVV10", "program": "dft", "energy_above_hull_meV_per_atom": 32, "magnetic_order": "none"}, "notes_on_the_results": {"notes": ["Every transition is moved up by 0.58 eV, which makes the least direct gap 4.16 eV, as in HSE06. The band gap in HSE06 is 4.06 eV, and without phonons nothing is absorbed between the two.", "The transition across r²SCAN+rVV10's least direct gap, at a point near k = (0, 0.1, 1.33), is weak: its Kane energy 2|p|²/m is 0.82 eV, as a mean over polarisations (0.91 across c and 0.64 along c). The first transition at that point whose mean Kane energy is 1 eV or more lies 1.57 eV higher. But absorption is strong just above that gap, so the transition across the least direct gap doesn't describe the edge.", "Up to 11 eV, the mean ε₂, smoothed by 0.1 eV, has 5 peaks, of which the lowest in energy and the most prominent are 4.4 at 4.3 eV, 4.6 at 6.6 eV, 3.2 at 8.1 eV and 3.6 at 9.1 eV.", "Spin–orbit coupling, which is left out, narrows the band gap by 0.06 eV, and may move the onsets by as much."]}, "run_times": {"this_property": ["HSE06 single point with band energies (10 atoms, 16 k-points, bands at 6 k-points): 24 s on 16 vCPUs (Intel Xeon).", "r²SCAN+rVV10 single point with independent-particle optics (10 atoms, 4×4×4 k-mesh, 103 bands, k·p interpolation between the k-points): 24 s on 4 vCPUs (AMD EPYC).", "r²SCAN+rVV10 single point with independent-particle optics (10 atoms, 4×4×4 k-mesh, 1 k-point for the optics, 32 empty bands): 31 s on 4 vCPUs (AMD EPYC).", "Together these used 10 vCPU-minutes."]}}